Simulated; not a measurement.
{"formula": "LaMgIrO6", "space_group": "P312", "property": "plasma frequency and Fermi velocity", "method": {"name": "r²SCAN", "program": "The DFT code and BoltzTraP2 26.3.1", "known_error": "In our tests on 28 metals, its plasma frequencies missed the measured ones by 13% in the median and were mostly too high, most of all in the magnets Fe and FeSn, at 1.7 and 2.6 times the measured."}, "notes": ["BoltzTraP2 interpolated the bands from 231 irreducible k-points. The sums over the Fermi surface are at 300 K, without spin–orbit coupling. The plasma frequency is Drude's, unscreened. All electrons are taken to have one mean free path λ, which isn't calculated. Correlations that make electrons heavier are left out.", "These are the figures of the magnetic order that is given, and can change much with that order.", "The remaining notes are on the crystal's structure and ground state.", "Without a U, r²SCAN can turn an insulating oxide or halide with moments into a metal.", "The magnetic orders were compared without spin–orbit coupling, which is strong on Ir, and can change which is lowest.", "r²SCAN can give a metal moments that are too large, or that the real one lacks, and can choose the wrong order."], "caution": "The crystal's structure or ground state is in some doubt; see the notes after the results.", "structure": {"cell": {"a": 5.208, "c": 5.134}, "sites": [["La", "1a", 0, 0, 0], ["Mg", "1d", "1/3", "2/3", 0.5], ["Ir", "1f", "2/3", "1/3", 0.5], ["O", "6l", 0.3792, 0.0237, 0.7096]], "relaxed_in": "r²SCAN", "starting_structure": "a calculated one from the Alexandria database"}, "values": {"plasma_frequency_eV": 1.14, "rms_fermi_velocity_1e5_m_per_s": 1.25, "resistivity_times_mean_free_path_1e-16_ohm_m2": 50.9, "lowest_plasma_frequency_eV": 1.03, "highest_plasma_frequency_eV": 1.34, "resistivity_times_mean_free_path_along_best_axis_1e-16_ohm_m2": 37.0, "resistivity_times_mean_free_path_along_worst_axis_1e-16_ohm_m2": 62.6, "spin_polarisation_of_current_percent": 100}, "ground_state": {"method": "r²SCAN", "program": "dft", "energy_above_hull_meV_per_atom": 76, "magnetic_order": "ferromagnetic"}, "notes_on_the_results": {"notes": ["The plasma frequency is 1.03 eV in the ab plane and 1.34 along c, with a root mean square of 1.14.", "The resistivity times λ is 62.6 × 10⁻¹⁶ Ω m² in the ab plane and 37.0 along c, with a harmonic mean of 50.9.", "The mean plasma frequency is 1.14 eV for the majority spin and 0.02 eV for the minority spin, which add in squares. In these sums the two spins have 0.43 and 0.00 states per eV and atom. With one relaxation time, the current's spin polarisation is 100%, in favour of the majority spin.", "The remaining notes are on the crystal's structure and ground state.", "The Ir ions lie on a symmetry axis and, by a rough count from the net moment, may have their d level partly filled. Uniform strains that split it led to no clearly lower state, but no run started from a Jahn–Teller distortion that alternates from ion to ion. So r²SCAN could have missed a gap that needs such a distortion, or an order of the orbitals or charges."]}, "run_times": {"this_property": ["r²SCAN single point with band energies, 3 runs (9 atoms, 1,536 k-points, spin-polarised): from 29 s (bands at 88 k-points) to 32 s (bands at 231 k-points) on 16 vCPUs (AMD EPYC), summing to 92 s.", "BoltzTraP2, band interpolation and Boltzmann transport, 2 runs (9 atoms, 4 bands): 5 s (88 irreducible k-points) and 5 s (231 irreducible k-points) on 4 vCPUs (Intel Xeon).", "Together these used 25 vCPU-minutes."]}}